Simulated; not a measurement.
{"formula": "AgAu6", "space_group": "P4/mmm", "property": "Bader charges", "method": {"name": "r²SCAN, with Bader's analysis of the density", "program": "our DFT code", "known_error": "In our tests on over 100 crystals, our DFT code's and VASP's mean charges of an element differed by 0.01 e in the median, and by about 0.3 e at most, in perchlorates, where our DFT code's match a calculation with all the electrons."}, "notes": ["Sites are numbered by element in the order of the structure's list, and are given only where an element's atoms differ by 0.05 e or more.", "A Bader charge is not an oxidation state: in a salt it's usually smaller, and in an alloy it also counts how the atoms share the space.", "Our own script averages the atoms' charges, and gives any maximum of the density on a bond between two like atoms of a non-metal or metalloid to those atoms.", "Electrons between the atoms, as in an electride, count as an atom's unless the density has a maximum there.", "The values leave out spin–orbit coupling."], "caution": "The crystal's structure or ground state is in some doubt; see the notes after the results.", "values": {"mean_charges_e": {"Ag": 0.31, "Au": -0.05}, "charges_of_unlike_sites_e": {"Au1": -0.03, "Au2": -0.09, "Au3": -0.05}, "mean_basin_volumes_Å3": {"Ag": 15.0, "Au": 19.4}}, "structure": {"cell": {"a": 4.02, "c": 8.147}, "sites": [["Ag", "1a", 0, 0, 0], ["Au", "1b", 0, 0, 0.5], ["Au", "1c", 0.5, 0.5, 0], ["Au", "4i", 0, 0.5, 0.2626]], "relaxed_in": "r²SCAN", "starting_structure": "a calculated one from the Alexandria database"}, "ground_state": {"method": "r²SCAN", "program": "our DFT code", "energy_above_hull_meV_per_atom": 56, "magnetic_order": "none"}, "notes_on_the_results": {"notes": ["The remaining notes are on the crystal's structure and ground state.", "Another structure of this formula, one from Alexandria in space group R-3, lies 27 meV per atom below the crystal."]}, "run_times": {"this_property": ["Our DFT code, r²SCAN single point with Bader charges (7 atoms, 648 k-points): 26 s on 4 vCPUs (Intel Xeon)."]}}